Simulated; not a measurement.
{"formula": "Ra2SrN2", "space_group": "P-3m1", "property": "relaxed structure and formation energy", "method": {"name": "r²SCAN+rVV10", "program": "our DFT code", "known_error": "On layered crystals in our tests, it missed measured formation enthalpies by 0.08 eV per atom and volumes by 1.9% on average."}, "notes": ["A learned potential took the relaxation's first steps, and DFT finished it. No distortion of lower symmetry was looked for, except any that an order of spins or orbitals brings, so the crystal may be unstable against one.", "The values with spin–orbit coupling rest on a further run, with no atom moved. All the others leave it out. In our tests on six compounds, our DFT code and VASP differed by 0.01 eV per atom on average in the coupling's effect on the formation energy.", "The hull is built from a list of measured and predicted phases of these elements, in the same method. Most of those were relaxed by a learned potential and then loosely by DFT, which in a few left the potential's cell as it was.", "The formation energy is relative to bcc Ra, fcc Sr (ferromagnetic in r²SCAN+rVV10, unlike the real metal; the moments lower that metal by about 8 meV per Sr atom) and N₂ molecules.", "Our list of phases has no other structure of this formula, so none was compared.", "Nearly all the compounds of Ra from which the hull is built are copies of like elements' compounds, so a missing competing phase is likelier than usual.", "Radium has no stable isotope, so this crystal is radioactive."], "caution": "Some of these results are doubtful; see the notes after them.", "values": {"formation_energy_eV_per_atom": -0.538, "energy_above_hull_meV_per_atom": 17, "cohesive_energy_eV_per_atom": 3.51, "band_gap_eV": 0.0, "states_at_fermi_level_per_eV_per_atom": null, "unenhanced_sommerfeld_coefficient_mJ_per_K2_per_mol_of_atoms": null, "density_g_per_cm3": 7.02, "volume_Å3_per_atom": 26.85, "magnetic_order": "none", "formation_energy_with_spin_orbit_eV_per_atom": -0.552, "band_gap_with_spin_orbit_eV": 0.0, "states_at_fermi_level_with_spin_orbit_per_eV_per_atom": null, "dimensions_of_bonding": 2, "is_polar": false, "nearest_neighbours_Å": {"Ra–N": 2.64, "Sr–N": 2.81}, "neighbours": {"Ra": "3 N at 2.64 Å [RaN₃, with angles of 96°]", "Sr": "6 N at 2.81 Å [SrN₆ octahedron]", "N": "3 Ra at 2.64 Å and 3 Sr at 2.81 Å"}, "shortest_distances_of_other_pairs_Å": {"Ra–Sr": 3.78, "Ra–Ra": 3.91, "Sr–Sr": 3.91}, "lowest_mixture_of_other_formulas": [{"formula": "Ra2N", "space_group": "R-3m", "share_of_atoms": 0.5, "formation_energy_eV_per_atom": -0.428, "structure_is_by_analogy": true}, {"formula": "Sr2N", "space_group": "R-3m", "share_of_atoms": 0.3, "formation_energy_eV_per_atom": -0.724, "structure_is_from": "the Materials Project"}, {"formula": "RaN2", "space_group": "C2/c", "share_of_atoms": 0.2, "formation_energy_eV_per_atom": -0.618, "structure_is_by_analogy": true}], "energy_above_that_mixture_meV_per_atom": 17}, "structure": {"cell": {"a": 3.909, "c": 10.143}, "sites": [["Ra", "2d", "1/3", "2/3", 0.299], ["Sr", "1a", 0, 0, 0], ["N", "2d", "1/3", "2/3", 0.8354]], "relaxed_in": "r²SCAN+rVV10", "before_relaxation": {"source": "a guess, made by putting other elements into another crystal's structure, with its cell estimated from like compounds, by learned potentials and a fit to DFT's volumes", "space_group": "P-3m1", "cell": {"a": 3.97, "c": 10.658}, "sites": [["Ra", "2d", "1/3", "2/3", 0.2861], ["Sr", "1a", 0, 0, 0], ["N", "2d", "1/3", "2/3", 0.8427]]}}, "notes_on_the_results": {"notes": ["Through its 3 N, Ra shares edges with 3 Sr, and corners with 6 Ra (Ra–N–Ra 96°) and 3 Sr. Through its 6 N, Sr shares edges with 6 Ra and 6 Sr, and corners with 6 Ra.", "The strongest bonds, judged by their lengths, form layers, and the shortest contact between those is Ra–Ra at 4.66 Å.", "The relaxed crystal is itself among the listed phases, one built by analogy with a form of Ba₂SrN₂.", "No moments survive from a start with parallel spins.", "It has no gap, as the valence and conduction bands overlap, by at least 0.12 eV.", "With spin–orbit coupling it has no gap, as the valence and conduction bands overlap by at least 0.13 eV. Without it there is none, as they overlap by at least 0.12 eV. The two overlaps come from different k-points, so a change in them needn't all be the coupling's.", "Its bands, in r²SCAN+rVV10, touch or overlap only slightly, and that functional can close a real gap.", "No value is given for the states at the Fermi level or the Sommerfeld coefficient, since the states vary too steeply with energy there for an average to describe them."]}, "run_times": {"relaxation_and_ground_state": ["The learned potential PET-MAD, first guess at the structure, which DFT may not use (5 atoms): 12 s on 4 vCPUs (AMD EPYC).", "Our DFT code, r²SCAN+rVV10 single point, 4 runs (5 atoms): from 7 s (243 k-points, light settings) to 36 s (72 k-points, spin-polarised) on 4 vCPUs (Intel Xeon), summing to 75 s.", "Our DFT code, r²SCAN+rVV10 relaxation (5 atoms, 400 k-points, 10 steps): 27 s on 16 vCPUs (AMD EPYC).", "Our DFT code, r²SCAN+rVV10 single point with band energies, 2 runs (5 atoms, 400 k-points): 6 s (bands at 235 k-points) and 15 s (bands at 639 k-points) on 16 vCPUs.", "Our DFT code, r²SCAN+rVV10 single point with band energies (5 atoms, 400 k-points, bands at 19 k-points): 19 s on 4 vCPUs (Intel Xeon).", "Our DFT code, r²SCAN+rVV10 single point with density of states (5 atoms, 144 k-points, 1,152-point k-mesh for the density of states): 19 s on 4 vCPUs (Intel Xeon).", "Our DFT code, r²SCAN+rVV10+SOC single point with density of states (5 atoms, 144 k-points, 1,152-point k-mesh for the density of states): 47 s on 16 vCPUs (Intel Xeon).", "Our DFT code, r²SCAN+rVV10+SOC single point with band energies (5 atoms, 144 k-points, bands at 10 k-points): 36 s on 4 vCPUs (Intel Xeon).", "Together these used 36 vCPU-minutes."]}}